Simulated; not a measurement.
{"series": "Reductive elimination of H–CF3 from MH(CF3), in the gas", "what_changes": "the central atom, M", "about": "These values are gathered from the members' own records, and the series may have further members that aren't given here. A pair of members is compared in the methods that have both. The methods disagree on it if two put it in opposite orders, each by more than any stated margin, and it's otherwise too close to tell if one is within that margin. Signs are counted likewise. A percentage is null where the mean size is within the margin. Agreement between methods doesn't show that they're right.", "quantities": [{"quantity": "the reaction's enthalpy at 298 K, in kJ/mol", "methods_and_checks": ["Single points, in Gaussian bases, on PBE0-D3(BJ) structures, with shared vibrational and spin–orbit terms. CCSD(T) is in a triple-zeta basis, with MP2's correction to quadruple zeta. A member may never have been made. The check that follows covers only the members that are marked as within it. On 16 measured enthalpies of reductive elimination (of H2, CH4, SiH4 or a halogen, mostly from groups 13 and 14), ωB97M-V is off by a mean of 11 kJ/mol (3.7%), and passes the marks that were set beforehand."], "members": [{"member": "ZnH(CF3)", "note": "The DFT code warned of the saddle in ωB97M-V (changed spin), so that method's value is less sure. Its own record has more doubts.", "ωB97M-V": -40.1, "PBE0-D3(BJ)": -44.4, "r²SCAN-D4": -25.4, "ωB97M(2)": -41.6, "CCSD(T)": -40.1}, {"member": "SeH(CF3)", "ωB97M-V": 135.4, "PBE0-D3(BJ)": 144.2, "r²SCAN-D4": 151.7, "ωB97M(2)": 140.7, "CCSD(T)": 131.8}, {"member": "TeH(CF3)", "note": "Te has a degenerate ground state, whose spin–orbit lowering (about 27 kJ/mol to first order) is treated only roughly, and may be missed in part or wholly. Every method shares that error.", "ωB97M-V": 42.2, "PBE0-D3(BJ)": 51.0, "r²SCAN-D4": 53.8, "ωB97M(2)": 47.2, "CCSD(T)": 40.3}], "agreement": {"margin": 4.0, "all methods": {"on_each_member's_sign": {"agree": 3, "disagree": 0}, "on_each_pair's_order": {"agree": 3, "disagree": 0}}, "PBE0-D3(BJ) against ωB97M-V": {"on_each_member's_sign": {"agree": 3, "disagree": 0}, "on_each_pair's_order": {"agree": 3, "disagree": 0}, "mean_difference": 4.43, "mean_absolute_difference_as_percent_of_the_mean_size": 10.1, "mean_absolute_difference_in_changes_between_members_as_percent_of_their_mean_size": 7.5}, "r²SCAN-D4 against ωB97M-V": {"on_each_member's_sign": {"agree": 3, "disagree": 0}, "on_each_pair's_order": {"agree": 3, "disagree": 0}, "mean_difference": 14.2, "mean_absolute_difference_as_percent_of_the_mean_size": 19.6, "mean_absolute_difference_in_changes_between_members_as_percent_of_their_mean_size": 2.7}, "ωB97M(2) against ωB97M-V": {"on_each_member's_sign": {"agree": 3, "disagree": 0}, "on_each_pair's_order": {"agree": 3, "disagree": 0}, "mean_difference": 2.93, "mean_absolute_difference_as_percent_of_the_mean_size": 5.4, "mean_absolute_difference_in_changes_between_members_as_percent_of_their_mean_size": 3.9}, "CCSD(T) against ωB97M-V": {"on_each_member's_sign": {"agree": 3, "disagree": 0}, "on_each_pair's_order": {"agree": 3, "disagree": 0}, "mean_difference": -1.83, "mean_absolute_difference_as_percent_of_the_mean_size": 2.5, "mean_absolute_difference_in_changes_between_members_as_percent_of_their_mean_size": 2.1}}}, {"quantity": "the saddle point's enthalpy over the separate reactants at 298 K, in kJ/mol", "methods_and_checks": ["Single points, in Gaussian bases, on PBE0-D3(BJ) structures, with shared vibrational and spin–orbit terms. CCSD(T) is in a triple-zeta basis, with MP2's correction to quadruple zeta. A member may never have been made. The check that follows covers only the members that are marked as within it. A check on 9 measured activation energies (of β-hydride elimination from alkyls of B, Al and Ga, and of the decay of SiH4, Si2H6 and GeH4) missed its marks, as only 5 gave a saddle in PBE0. With ωB97M-V added for such saddles, 9 of the same cases give one, and ωB97M-V is off by a mean of 10 kJ/mol (6.3%), and most on Si2H6, whose saddle lies under its products. Its changes between like molecules are 83% off, and too few are clear for a verdict."], "members": [{"member": "ZnH(CF3)", "note": "The DFT code warned of the saddle in ωB97M-V (changed spin), so that method's value is less sure. The DFT code warned of the saddle in ωB97M(2) (changed spin), so that method's value is less sure. The DFT code warned of the saddle in r²SCAN-D4 (changed spin, unstable start), so that method's value is less sure.", "ωB97M-V": 319.5, "PBE0-D3(BJ)": 310.6, "r²SCAN-D4": 290.7, "ωB97M(2)": 329.0, "CCSD(T)": 314.0}, {"member": "SeH(CF3)", "note": "PBE0-D3(BJ) gave no saddle here that could be followed down to both sides, so for this barrier the structures and vibrations of the saddle and the reactants are ωB97M-V's. The saddle is a singlet, and leads to products of that spin or to their complex. Reaching the triplet product needs a change of spin, and a saddle in that spin may lie lower.", "ωB97M-V": 259.8, "PBE0-D3(BJ)": 258.7, "r²SCAN-D4": 256.3, "ωB97M(2)": 263.0, "CCSD(T)": 260.9}, {"member": "TeH(CF3)", "note": "The saddle is a singlet, and leads to products of that spin or to their complex. Reaching the triplet product needs a change of spin, and a saddle in that spin may lie lower. Te has a degenerate ground state, whose spin–orbit lowering (about 27 kJ/mol to first order) is treated only roughly, and may be missed in part or wholly. Every method shares that error.", "ωB97M-V": 204.6, "PBE0-D3(BJ)": 201.2, "r²SCAN-D4": 199.0, "ωB97M(2)": 205.2, "CCSD(T)": 203.7}], "agreement": {"margin": 4.0, "all methods": {"on_each_member's_sign": {"agree": 3, "disagree": 0}, "on_each_pair's_order": {"agree": 3, "disagree": 0}}, "PBE0-D3(BJ) against ωB97M-V": {"on_each_member's_sign": {"agree": 3, "disagree": 0}, "on_each_pair's_order": {"agree": 3, "disagree": 0}, "mean_difference": -4.47, "mean_absolute_difference_as_percent_of_the_mean_size": 1.7, "mean_absolute_difference_in_changes_between_members_as_percent_of_their_mean_size": 6.8}, "r²SCAN-D4 against ωB97M-V": {"on_each_member's_sign": {"agree": 3, "disagree": 0}, "on_each_pair's_order": {"agree": 3, "disagree": 0}, "mean_difference": -12.6, "mean_absolute_difference_as_percent_of_the_mean_size": 4.8, "mean_absolute_difference_in_changes_between_members_as_percent_of_their_mean_size": 22.0}, "ωB97M(2) against ωB97M-V": {"on_each_member's_sign": {"agree": 3, "disagree": 0}, "on_each_pair's_order": {"agree": 3, "disagree": 0}, "mean_difference": 4.43, "mean_absolute_difference_as_percent_of_the_mean_size": 1.7, "mean_absolute_difference_in_changes_between_members_as_percent_of_their_mean_size": 7.7}, "CCSD(T) against ωB97M-V": {"on_each_member's_sign": {"agree": 3, "disagree": 0}, "on_each_pair's_order": {"agree": 3, "disagree": 0}, "mean_difference": -1.77, "mean_absolute_difference_as_percent_of_the_mean_size": 1.0, "mean_absolute_difference_in_changes_between_members_as_percent_of_their_mean_size": 5.7}}}]}